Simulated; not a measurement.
{"property": "capture of carriers at a defect's level", "host": "wurtzite AlN", "formula": "AlN", "space_group": "P6_3mc", "defect": "Li on a site of Al next to S on a site of N", "symbol": "Li_Al–S_N", "level": "(+1/0)", "series": ["Capture at the levels of Li_Al–S_N in wurtzite AlN", "Capture at the (+1/0) level of Li_Al in wurtzite AlN, alone and with a neighbouring defect", "Capture at the (+1/0) level of S_N in wurtzite AlN, alone and with a neighbouring defect"], "method": "Every value is calculated by DFT, and not measured, in our plane-wave PAW DFT code. Each is under its method's name: the screened hybrid HSE06; DD-r²SCAN, which is r²SCAN with a share of 1/ε∞ = 0.236 of unscreened exact exchange; the middle-range hybrid HISS; or plain r²SCAN, whose gap is too narrow. The cell has 160 sites, on r²SCAN's lattice, with one mean-value k-point and smooth cutoffs centred on 480 eV (HSE06 and HISS) and 510 eV (DD-r²SCAN and r²SCAN). Each charge's start came from a search of many sites, shapes and spins in r²SCAN and HSE06, on an earlier build. HSE06 relaxed those starts. To find two states that a downhill path joins, one charge's structure is then given the other charge and relaxed. Each method relaxed both states at those spins, and followed each along the line through the minima, with closed shells kept unpolarised. Lower electronic states were searched for at both minima's structures, and not at the other points. The points take a looser SCF tolerance than the default, which moved a test's energy by under 0.2 meV. Where the carrier leaves its orbital on the defect, the difference of the two curves is extended as a straight line. Levels have Kumagai and Oba's correction (Phys. Rev. B 89, 195205), and count from that method's own band edges. The ions beyond the cell are added, as a second vibration that a point charge displaces, to the relaxation energies, Huang–Rhys factors, light, barriers and cross-sections. Cross-sections follow Alkauskas, Yan and Van de Walle (Phys. Rev. B 90, 075202), on each method's anharmonic curves. All take HSE06's electron–phonon coupling with the bands within 26 meV of the edge, uncorrected for the cell's charge, and a point charge's Sommerfeld factor at HSE06's harmonic mean mass. That analysis is by our own code. There is no spin–orbit coupling, dispersion term, vibrational entropy or narrowing of the gap by vibrations.", "lab_check": {"result": "This kind missed most of the marks that were set before it was compared with measurements. Only its levels passed. The figures are HSE06's, mostly for Si, Ge and GaN, and no gate oxide or silicon nitride was checked.", "levels": "Passed in HSE06 and DD-r²SCAN, and missed in the other two. 55 of 57 were found, and missed by 0.13 eV on average (10% of the gap), and by up to 0.67. DD-r²SCAN's missed by 0.13, HISS's by 0.18 and r²SCAN's by 0.28. Differences within a host missed by 0.14 eV, which is 90% of their mean size, though those over 0.2 eV had the right sign in 93% of pairs. The only three in oxides (Ga₂O₃ and ZnO) were all about 0.4 eV too shallow (34 to 71% of their depth). HSE06's gaps of GaN and AlN are 8% too narrow, and the other hybrids' 5 to 16% too wide. Oxides' gaps may be further off.", "relaxation_energies": "Missed. 20 were too large by 0.17 eV on average (53% of the measured mean), as an offset and not a factor, and the other hybrids' were larger still. In GaN about 0.07 eV of that comes from how the measured ones are defined. Changes within a host were good to 28%, and those over 0.1 eV had the right sign in 96% of pairs. Ten phonon energies were 37% too low, largely as they leave out the ions beyond the cell.", "light": "Missed. All 16 energies were too low, by 0.45 eV on average (17%; DD-r²SCAN's missed by 12% and HISS's by 11%) and by up to 1.3 in ZnO, though changes over 0.2 eV within a host all had the right sign. Ten widths in GaN were within 11% on average, but their order was unreliable.", "cross_sections": "Missed badly. 30 of 44 got a value. The 16 that release under three times their relaxation energy were off by a median factor of 10, and by up to 10⁵. The other 14 were off by a median factor of about 6,000, and by up to 10¹⁰ or more, nearly all too low, as were all 7 at attractive centres.", "barriers": "Missed. The cross-sections' own had a value for only 11, which missed by 0.02 eV on average, or as much as their size. Of the 16 classical barriers on the curves, 8 were under 0.1 eV, and the rest were 0.12 to 2.3 eV. So a high barrier or a small cross-section here doesn't show that the real capture is slow."}, "known_error": "A random sample, of 69 levels of 25 defects, was repeated in HSE06 in a cell about twice as large, at one k-point. In gaps over 2 eV the levels moved by 0.3% of the gap on average, the relaxation energies by 1.5% of their mean and the barriers by 5% of theirs. In narrower gaps those were 1.3%, 7% and 27%, the last mostly in a few cases. Cross-sections typically moved under twofold, but at worst by over 10⁵ (in Ge). By the later, fuller set of those repeats, about one in nine distances between the minima, and one in seven Huang–Rhys factors, moved by 10% or more. Searching 26 crossings in all coordinates changed their barriers by about 20% of their mean, and lowered 5 by over 0.1 eV. In a small cell, VASP's HSE06 repeated 172 sums of the two relaxation energies to 0.3% of their mean in the wider gaps, and to 0.5% in the narrower. In one more it ended in another electronic state, and was 55% higher. A barrier that rests on an extended curve is rough. Searching 61 defects again, with three times the random moves, found a lower state at 7 of their 183 stable charges (4%).", "definitions": "Q is the mass-weighted distance along the straight line from the higher charge's minimum (x = 0) to the lower's (x = 1). A charge's relaxation energy is its energy at the other's structure above its own minimum. Its phonon energy is from the cell's curvature along Q about that minimum, and its Huang–Rhys factor counts the phonons in its relaxation. A barrier on the curves is the least classical energy at which the two states meet, with the carrier at its band's edge. Tunnelling or a crossing off the line can make a real activation energy far lower, and a repulsive centre's field adds to it. Marcus's is (released − λ)²/4λ, for the mean relaxation energy λ, where the two are within twofold. A capture is inverted if it releases more than the final charge's relaxation energy. Light's energies are vertical ones, between the level and that band's edge. They're given where they lie in the gap and both charges keep the carrier on the defect, and don't show that it glows. A width is at half height, for a Gaussian. It takes one vibration along the line for all those in the cell, and so is narrower than they would give wherever soft and stiff ones both take part. A cross-section is for direct capture by many phonons alone, into one final structure, and is the coefficient over √(3kT/m), with the density-of-states mass. It leaves out capture through excited or hydrogen-like states, other vibrations, Auger capture and light, so a real one can be far larger. The carrier is taken to be in its band, though many oxides trap holes by themselves. A host's atom between the sites, with an empty site beside it, has sometimes just swung aside by about 1 Å, with its bonds whole. A small v is a vacancy.", "notes_with_values_in_HSE06_unless_they_name_another_method": ["Some of these results are doubtful; see the notes after them."], "band_gap_eV": {"HSE06": 5.59, "DD-r²SCAN": 6.65, "HISS": 6.62, "r²SCAN": 4.91}, "level_above_valence_band_eV": {"HSE06": 0.87, "DD-r²SCAN": 1.41, "HISS": 1.33, "r²SCAN": 0.4}, "distance_between_the_minima_u½Å": {"HSE06": 1.39, "DD-r²SCAN": 1.4, "HISS": 1.42, "r²SCAN": 1.27}, "longest_move_of_an_atom_Å": {"HSE06": 0.19, "DD-r²SCAN": 0.19, "HISS": 0.2, "r²SCAN": 0.17}, "part_of_each_relaxation_energy_from_ions_beyond_the_cell_eV": 0.2, "states": [{"charge": 1, "net_spin_μB": 2, "structure_in_HSE06": "One S lies 0.32 Å from a 4-fold site of N, with 3 Al at 2.22 to 2.25 Å and 1 Li at 2.27 Å. One Li lies 0.69 Å from a 4-fold site of Al, with 4 N at 1.87 to 2.35 Å, 1 S at 2.27 Å and 1 Al at 2.55 Å. Those two atoms are 2.27 Å apart.", "relaxation_energy_eV": {"HSE06": 0.7, "DD-r²SCAN": 0.86, "HISS": 0.94, "r²SCAN": 0.48}, "phonon_energy_meV": {"HSE06": 50, "DD-r²SCAN": 53, "HISS": 54, "r²SCAN": 46}, "Huang_Rhys_factor": {"HSE06": 12.0, "DD-r²SCAN": 14.0, "HISS": 15.0, "r²SCAN": 7.9}}, {"charge": 0, "net_spin_μB": 1, "structure_in_HSE06": "One S lies on a 4-fold site of N, with 3 Al at 2.19 to 2.21 Å and 1 Li at 2.23 Å. One Li lies 0.56 Å from a 4-fold site of Al, with 3 N at 1.91 to 2.19 Å and 1 S at 2.23 Å. Those two atoms are 2.23 Å apart.", "relaxation_energy_eV": {"HSE06": 0.84, "DD-r²SCAN": 0.95, "HISS": 1.0, "r²SCAN": 0.6}, "phonon_energy_meV": {"HSE06": 56, "DD-r²SCAN": 59, "HISS": 60, "r²SCAN": 55}, "Huang_Rhys_factor": {"HSE06": 13.0, "DD-r²SCAN": 15.0, "HISS": 15.0, "r²SCAN": 9.0}}], "electron_capture": {"reaction": "Li_Al–S_N(+1) + e⁻ → Li_Al–S_N(0)", "centre": "attractive", "energy_released_eV": {"HSE06": 4.72, "DD-r²SCAN": 5.24, "HISS": 5.28, "r²SCAN": 4.51}, "barrier_rests_on_an_extended_curve_in": "HSE06, DD-r²SCAN, HISS and r²SCAN", "barrier_on_the_curves_eV": {"HSE06": "over 2.5", "DD-r²SCAN": "over 2.5", "HISS": "over 2.5", "r²SCAN": "over 2.5"}, "Marcus's_barrier_eV": {"HSE06": "over 2.5", "DD-r²SCAN": "over 2.5", "HISS": "over 2.5", "r²SCAN": "over 2.5"}, "emitted_light_eV": {"HSE06": 3.88, "DD-r²SCAN": 4.29, "HISS": 4.29, "r²SCAN": 3.91}, "its_width_at_0_K_eV": {"DD-r²SCAN": 0.59, "HISS": 0.61, "r²SCAN": 0.43}, "absorbed_light_that_frees_the_carrier_eV": {"HSE06": 5.42, "DD-r²SCAN": 6.1, "HISS": 6.22}, "doubts_on_the_cross_section": "In HSE06 the capture releases over three times its relaxation energy, where one vibration gives far too little, and other routes usually take over. The coupling was taken at a minimum beyond the stretch over which the curves follow one orbital, so it may be another orbital's. An attractive centre often captures much faster through its hydrogen-like states.", "direct_multiphonon_cross_section_at_300_K_cm²": {"HSE06": "under 1e-24", "DD-r²SCAN": "under 1e-24", "HISS": "under 1e-24", "r²SCAN": "under 1e-24"}, "in_HSE06": {"coupling_eV_per_u½Å": 0.012, "coupling_taken_at": "Li_Al–S_N(0)", "Sommerfeld_factor_at_300_K": 11.0}}, "hole_capture": {"reaction": "Li_Al–S_N(0) + h⁺ → Li_Al–S_N(+1)", "centre": "neutral", "energy_released_eV": {"HSE06": 0.87, "DD-r²SCAN": 1.41, "HISS": 1.33, "r²SCAN": 0.4}, "barrier_rests_on_an_extended_curve_in": "HSE06, DD-r²SCAN and HISS", "barrier_on_the_curves_eV": {"HSE06": 0.01, "HISS": 0.05, "r²SCAN": 0.01}, "Marcus's_barrier_eV": {"HSE06": 0.0, "DD-r²SCAN": 0.07, "HISS": 0.03, "r²SCAN": 0.01}, "emitted_light_eV": {"HSE06": 0.17, "DD-r²SCAN": 0.55, "HISS": 0.4}, "absorbed_light_that_frees_the_carrier_eV": {"HSE06": 1.71, "DD-r²SCAN": 2.36, "HISS": 2.33, "r²SCAN": 1.0}, "doubts_on_the_cross_section": "The coupling was taken at a minimum beyond the stretch over which the curves follow one orbital, so it may be another orbital's.", "direct_multiphonon_cross_section_at_300_K_cm²": {"HSE06": 2.5e-15, "DD-r²SCAN": 3.4e-16, "HISS": 1.1e-15, "r²SCAN": 2.7e-15}, "its_range_among_the_hybrids_in_decades": 0.9, "in_HSE06": {"coupling_eV_per_u½Å": 0.022, "coupling_taken_at": "Li_Al–S_N(+1)", "Sommerfeld_factor_at_300_K": 1.0, "coefficient_at_300_K_cm³_per_s": 2.3e-08, "cross_section_cm²": {"150 K": 3.6e-15, "450 K": 2e-15}, "its_activation_energy_near_300_K_eV": -0.01}}, "agreement_between_methods": {"the_level_lies": {"in the gap's lower half": "HSE06, DD-r²SCAN, HISS and r²SCAN"}, "the_lower_barrier_on_the_curves_is": {"the hole's": "HSE06, DD-r²SCAN, HISS and r²SCAN"}, "the_electron's_capture_is": {"inverted": "HSE06, DD-r²SCAN, HISS and r²SCAN"}, "the_hole's_capture_is": {"inverted": "HSE06, DD-r²SCAN and HISS", "not inverted": "r²SCAN"}, "range_of_λ_among_the_hybrids_as_percent_of_its_mean": 23}, "atoms_in_HSE06": {"orbital_that_takes_the_carrier": "By Löwdin's projections at x = 0.5 and one k-point, which can make like atoms differ, it has 64% on N3 (mostly p) and 7% on S1 (mostly p), and 3% on the half of the atoms that is furthest from the defect.", "bonds_and_near_distances_that_change_most_Å_from_+1_to_0": ["N3–Li1 2.104 → 1.909", "N4–Li1 2.346 → 2.513", "Al5–N3 1.929 → 1.825", "Al4–Li1 2.549 → 2.643", "N2–Li1 2.102 → 2.195", "N3–Al6 1.889 → 1.817"], "columns": "atom | place at x = 0, in Å from the defect's middle | move to x = 1, in Å | moments at x = 0 and 1, in μB | Bader charges likewise", "nearest_atoms": ["S1 | 0.00 0.08 1.13 | -0.05 -0.03 0.10 | 0.11 0.05 | -1.58 -1.64", "Li1 | 0.00 -0.08 -1.13 | 0.13 0.04 0.14 | 0.04 0.02 | 0.86 0.86", "N1 | 0.00 -1.95 -1.14 | 0.00 0.01 0.01 | 0.01 0.00 | -2.43 -2.44", "N2 | -1.77 1.06 -1.13 | 0.00 0.00 0.00 | 0.67 0.68 | -1.81 -1.80", "N3 | 1.77 1.06 -1.13 | -0.06 -0.04 0.00 | 0.67 0.01 | -1.81 -2.44", "Al1 | 1.75 1.05 2.10 | -0.01 -0.01 -0.02 | 0.01 0.00 | 2.46 2.46", "Al2 | -1.75 1.05 2.10 | -0.02 0.00 0.02 | 0.01 0.00 | 2.46 2.46", "Al3 | 0.00 -1.97 2.06 | -0.01 -0.02 0.02 | 0.01 0.00 | 2.46 2.46", "N4 | 0.00 0.01 -3.48 | 0.01 0.01 -0.03 | 0.01 0.01 | -2.48 -2.49", "Al4 | 0.00 -1.85 -2.96 | 0.01 0.04 0.01 | 0.00 0.00 | 2.48 2.48", "Al5 | 1.58 0.94 -3.04 | 0.02 0.01 0.09 | 0.03 0.00 | 2.48 2.48", "Al6 | 1.57 2.80 -0.43 | 0.01 -0.09 -0.05 | 0.02 0.00 | 2.49 2.48"]}, "curves_in_HSE06": {"columns": "x | Q in u½Å | the cell's energy in eV above its own minimum, of Li_Al–S_N(+1) | of Li_Al–S_N(0). Brackets mark a point that the curve leaves out, as one charge's electrons are changing their state there or before it, and a dash one that wasn't obtained.", "points": ["-2.18 | -3.03 | 2.587 | –", "-1.58 | -2.19 | 1.390 | –", "-1.02 | -1.42 | 0.593 | –", "-0.49 | -0.68 | 0.139 | (0.879)", "0.00 | 0.00 | 0.000 | (0.643)", "0.25 | 0.35 | 0.036 | 0.386", "0.50 | 0.69 | 0.144 | 0.175", "0.75 | 1.04 | 0.315 | 0.045", "1.00 | 1.39 | (0.496) | 0.000", "1.44 | 2.00 | (0.780) | 0.149", "1.89 | 2.61 | (1.288) | 0.612", "2.33 | 3.22 | – | 1.412", "2.78 | 3.85 | – | 2.612"]}, "host_crystal": {"primitive_cell_Å": ["3.1071 0.0000 0.0000", "-1.5536 2.6908 0.0000", "0.0000 0.0000 4.9789"], "supercell_matrix": [[-4, 0, 0], [1, -2, 2], [2, 5, 0]], "nearest_image_Å": 12.4, "means_over_directions_in_r²SCAN": {"optical_permittivity": 4.24, "static_permittivity": 8.23, "mean_longitudinal_optical_phonon_meV": 113}, "masses_of_one_band_and_valley_in_HSE06": {"electron": {"density_of_states": 0.3, "harmonic_mean": 0.3}, "hole": {"density_of_states": 1.6, "harmonic_mean": 0.64}}}, "notes_on_the_results": {"notes_with_values_in_HSE06_unless_they_name_another_method": ["This Li_Al–S_N(0) lies 0.04 eV above the lowest that was found at that charge. The level between the two charges' lowest states is at 0.83 eV from the valence band's edge.", "In HSE06 the carrier changes its orbital on the defect between the minima. The curves keep to one orbital, so barriers beyond that change are less sure."]}, "run_times": ["HSE06 relaxation and search for lower electronic states in our DFT code, 3 runs (160 atoms): 18 to 23 s each on one H100.", "HSE06 in our DFT code: both charges' relaxations, the points of both curves, and the searches for lower electronic states (160 atoms): 182 s on one H100.", "HSE06 relaxation of the perfect supercell, and band edges in the primitive cell, in our DFT code (160 atoms): 16 s on one H200.", "HSE06 electron–phonon couplings with the band edges in our DFT code (160 atoms): 100 s on one H100.", "DD-r²SCAN in our DFT code: both charges' relaxations, the points of both curves, and the searches for lower electronic states (160 atoms): 174 s on one H100.", "DD-r²SCAN relaxation of the perfect supercell, and band edges in the primitive cell, in our DFT code (160 atoms): 17 s on one H200.", "HISS in our DFT code: both charges' relaxations, the points of both curves, and the searches for lower electronic states (160 atoms): 193 s on one H100.", "HISS relaxation of the perfect supercell, and band edges in the primitive cell, in our DFT code (160 atoms): 34 s on one H200.", "r²SCAN in our DFT code: both charges' relaxations, the points of both curves, and the searches for lower electronic states (160 atoms): 778 s on 32 vCPUs (AMD EPYC 9755).", "r²SCAN relaxation of the perfect supercell, and band edges in the primitive cell, in our DFT code (160 atoms): 12 s on one H200."]}